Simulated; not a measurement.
{"formula": "Sc(OH)3", "space_group": "R-3", "property": "band gap under pressure", "method": {"name": "r²SCAN, from cells of slightly less and more volume with the shape and atoms relaxed, at 0 K", "program": "dft", "known_error": "In our tests of r²SCAN on nine mostly stiff crystals without moments, the gap's dE/d ln V was on average 1.0 eV from the measured one and its dE/dP 7 meV per GPa, though a soft crystal's error per GPa can be many times that."}, "notes": ["The remaining notes are on the crystal's structure and ground state.", "The gap in r²SCAN is typically 20 to 30% too narrow, by our tests."], "values": {"gap_slope_with_pressure_meV_per_GPa": 28.2, "gap_slope_with_log_volume_eV": -2.18, "least_direct_gap_slope_with_log_volume_eV": -1.01, "hydrostatic_bulk_modulus_GPa": 77.2}, "structure": {"cell": {"a": 11.159, "c": 6.752}, "sites": [["Sc", "3a", 0, 0, 0], ["Sc", "9e", 0.5, 0, 0], ["O", "18f", 0.0106, 0.161, 0.1797], ["O", "18f", 0.0508, 0.2744, 0.5979], ["H", "18f", 0.0242, 0.6005, 0.6515], ["H", "18f", 0.0723, 0.8829, 0.735]], "relaxed_in": "r²SCAN", "starting_structure": "a calculated one from the Materials Project"}, "ground_state": {"method": "r²SCAN", "program": "dft", "energy_above_hull_meV_per_atom": 0, "band_gap_eV": 5.7, "magnetic_order": "none"}, "notes_on_the_results": {"notes": ["With 2% less and more volume (steps of 0.02 in ln V), and the shape and atoms relaxed, the pressure changes by +1.64 and −1.45 GPa, which is a bulk modulus of 77.2 GPa. Each 1% of volume changes a by 0.33% and c by 0.34%.", "The r²SCAN gap changes by +44 meV when squeezed and by −43 meV when stretched, so dE/d ln V is −2.18 eV and dE/dP is 28.2 meV per GPa.", "The least direct gap changes by +20 meV when squeezed and by −20 meV when stretched, so its dE/d ln V is −1.01 eV and its dE/dP is 13.1 meV per GPa."]}, "run_times": {"this_property": ["r²SCAN relaxation in a fixed cell, 5 runs (28 atoms, 200 k-points): from 11 s (4 steps) to 21 s (5 steps) on 16 vCPUs (Intel Xeon), summing to 91 s.", "r²SCAN single point with band energies, 3 runs (28 atoms): from 6 s to 9 s (both of those: 32 k-points, bands at 28 k-points) on 16 vCPUs, summing to 22 s.", "Together these used 30 vCPU-minutes."]}}